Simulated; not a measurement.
{"material": "Hf0.5Zr0.5O2 with Al on 12.5% of the cation sites and compensating vacancies on 3.12% of the O sites, stress-free", "wanted": "its permittivity, stiffness and piezoelectric constants", "series": ["Hf0.5Zr0.5O2 with 2n Al on cation sites and n anion vacancies, in a cell of 32 formula units, stress-free: the number n changes", "Fluorite oxides with 4 Al on cation sites and 2 anion vacancies, in a cell of 32 formula units, stress-free: the host changes", "Hf0.5Zr0.5O2 with 4 X on cation sites and 2 anion vacancies, in a cell of 32 formula units, stress-free: the element X changes"], "method": "Plane-wave PAW DFT in our DFT code, at 0 K, in a neutral periodic cell of 32 formula units, Hf14Zr14Al4O62, with a smooth cutoff centred at 570 eV (510 in HSE06). Structures were searched with the learned potential PET-MAD, and relaxed on the forces of r²SCAN+rVV10. The cations are in one fixed quasi-random arrangement. Vacancies and guest anions are on the lowest sites that a search of each stress-free phase found. The search for the tetragonal phase leans against forms in which Hf and Zr lose their eighth bond, so such a form can lie lower. The cell's edges are relaxed and its angles held, but for the monoclinic one. Values in r²SCAN, PBEsol, LDA and HSE06 are each relaxed again in that functional, on its own lattice. Gaps are between the last filled and the first empty level on four k-points that include Γ, after a search for lower electronic states. Optical permittivities and Born charges are by perturbation theory, on k-points that our DFT code refines. The ions' harmonic response, the stiffness and the Berry phases are by finite differences on the k-point (¼, ¼, ¼), and in HSE06 on those four points.", "definitions": "Permittivities are relative and at fixed strain, stiffnesses are at fixed field, and piezoelectric constants are the proper ones. All are those of one domain, with no part from moving walls, hopping defects or a change of phase. Axes 1, 2 and 3 are x, y and z, which lie along or near each cell's a, b and c. In the polar phase a is the long axis, and c points along the polarisation as counted from the fluorite structure. The tetragonal phase has a cell like the fluorite's, and its fourfold axis is that of its largest shift, which is usually a. d33f is along c, with the plane across it clamped. A mean is a third of the trace. The effective polar frequency is that at which one vibration with all the Born charges' strength would give the ions' part of the permittivity. The shifts are means along axis 3, for a field or a strain along it, and linearity is tested only there. Coordinations are Hoppe's effective ones.", "known_errors": ["Mean errors of r²SCAN+rVV10 against measurements at room temperature, with marks that were set beforehand: monoclinic and polar fluorites' static permittivity, 17% on 4 values (mark 25%); bulk yttria-stabilised zirconia's static permittivity, 21% on 4 values (mark 20%) and 44% on 1 change with doping, which misses; doped tetragonal and cubic films' static permittivity, 41% on 6 values (mark 25%), which misses; yttria-stabilised zirconia's optical permittivity, 9% on 1 value (mark 10%).", "For HfO2 and its alloys alone, the sizes were off by these amounts: static permittivity −31 to +145% (8 values).", "For ZrO2 and its alloys alone, the sizes were off by these amounts: static permittivity −11 to +27% (6 values); optical permittivity +9% (1 value).", "Laboratories differ by up to about half on these permittivities. Stiffnesses, piezoelectric constants, strained films and uncompensated vacancies weren't checked against measurements.", "Against denser k-meshes, in one or two doped cells, the semilocal permittivities, stiffnesses and e33 moved by 0.2% at most, and the shears' e by under 2%, but the one k-point splits tetragonal HfO2's two equal principal values by up to 6%.", "In 16 polar cells VASP, along our DFT code's patterns of shifts, differed on average by 2.9% in the ions' part of ε33, 3.7% in e33 and 0.6% in C33.", "In 3 doped hafnias, the standard deviation between two or three quasi-random arrangements was 0 to 2% in the monoclinic phase's mean static permittivity, 1 to 5% in the polar one's, 18 to 39% in the tetragonal one's and 7 to 43% in e33.", "In 5 doped zirconias, the standard deviation between two or three quasi-random arrangements was 0 to 1% in the monoclinic phase's mean static permittivity, 1 to 10% in the polar one's, 2 to 7% in the tetragonal one's and 3 to 32% in e33."], "doubts": ["Some of these results are doubtful; see the notes after them."], "phases": {"polar orthorhombic (Pca2₁)": {"mean_static_permittivity": {"r²SCAN+rVV10": 30.8, "PBEsol": 30.4}, "static_permittivity_11_22_33": {"r²SCAN+rVV10": [20.5, 27.2, 44.7], "PBEsol": [22.1, 29.2, 39.8]}, "mean_optical_permittivity": {"r²SCAN+rVV10": 4.68, "PBEsol": 5.09}, "e33_C_per_m2": {"r²SCAN+rVV10": -3.07, "PBEsol": -2.72}, "e31_C_per_m2": {"r²SCAN+rVV10": -1.2, "PBEsol": -1.08}, "e32_C_per_m2": {"r²SCAN+rVV10": -1.51, "PBEsol": -1.52}, "e15_C_per_m2": {"r²SCAN+rVV10": -0.04, "PBEsol": -0.21}, "e24_C_per_m2": {"r²SCAN+rVV10": 0.73, "PBEsol": 0.63}, "d33_pm_per_V": {"r²SCAN+rVV10": -8.7, "PBEsol": -7.6}, "d31_pm_per_V": {"r²SCAN+rVV10": -0.5, "PBEsol": -0.4}, "d32_pm_per_V": {"r²SCAN+rVV10": -0.7, "PBEsol": -1.3}, "d15_pm_per_V": {"r²SCAN+rVV10": -2.9, "PBEsol": -30.5}, "d24_pm_per_V": {"r²SCAN+rVV10": 9.1, "PBEsol": 0.3}, "d33f_pm_per_V": {"r²SCAN+rVV10": -9.07, "PBEsol": -8.03}, "C11_C22_C33_GPa": {"r²SCAN+rVV10": [305, 376, 356], "PBEsol": [294, 354, 340]}, "C23_C13_C12_GPa": {"r²SCAN+rVV10": [121, 93, 122], "PBEsol": [114, 93, 116]}, "C44_C55_C66_GPa": {"r²SCAN+rVV10": [74, 38, 73], "PBEsol": [69, 28, 63]}, "Hill_bulk_and_shear_moduli_GPa": {"r²SCAN+rVV10": [186, 74], "PBEsol": [167, 56]}, "gap_eV": {"r²SCAN+rVV10": 3.83, "PBEsol": 3.38}, "lattice_constants_A": {"r²SCAN+rVV10": [5.228, 4.997, 5.033], "PBEsol": [5.218, 4.995, 5.027]}, "no_value": {"r²SCAN": "It relaxed to a structure nearer to the tetragonal phase. It ended 0.39 Å rms from the pure tetragonal phase, with 4 atoms over 0.7 Å from its sites, and 32% of the way to the polar phase.", "LDA": "It relaxed to a structure nearer to the tetragonal phase. It ended 0.35 Å rms from the pure tetragonal phase, with 1 atom over 0.7 Å from its sites, and 15% of the way to the antipolar phase.", "HSE06": "It relaxed to a structure nearer to the tetragonal phase. It ended 0.39 Å rms from the pure tetragonal phase, with 5 atoms over 0.7 Å from its sites, and 30% of the way to the polar phase."}, "what_explains_them_in_r²SCAN+rVV10": {"volume_per_cation_site_A3": 32.87, "density_g_per_cm3": 7.698, "by_element": {"Al": {"coordination": 5.0, "bond_A": 1.892, "bader_charge_e": 2.59, "mean_born_charge_e": 3.32, "shift_against_O_pm_per_MV_per_cm": 9.91, "shift_against_O_pm_per_percent_of_strain": -20.38}, "Hf": {"coordination": 6.4, "bond_A": 2.115, "bader_charge_e": 2.72, "mean_born_charge_e": 5.15, "shift_against_O_pm_per_MV_per_cm": 10.42, "shift_against_O_pm_per_percent_of_strain": -19.38}, "Zr": {"coordination": 6.3, "bond_A": 2.129, "bader_charge_e": 2.68, "mean_born_charge_e": 5.24, "shift_against_O_pm_per_MV_per_cm": 9.38, "shift_against_O_pm_per_percent_of_strain": -17.57}, "O": {"coordination": 3.1, "bond_A": 2.086, "bader_charge_e": -1.39, "mean_born_charge_e": -2.56}}, "largest_shear_stress_that_the_held_shape_leaves_GPa": 0.6, "anions'_mean_polar_shift_A": 0.194, "vacancies'_and_guest_anions'_sites": [{"what": "anion vacancy", "bonded_sites": ["Al", "Hf", "Zr", "Zr"], "nearest_dopant_A": 2.1, "nearest_vacancy_A": 7.5}, {"what": "anion vacancy", "bonded_sites": ["Al", "Al", "Zr", "Zr"], "nearest_dopant_A": 2.2, "nearest_vacancy_A": 7.5}], "effective_polar_frequency_per_cm": 252, "ions'_part_of_the_permittivity_33": {"linear": 40.0, "between fields of ±1 MV/cm": 201.8}, "with_the_ions_clamped": {"e33_C_per_m2": 0.49, "C33_GPa": 446}, "ions'_part_of_e33_C_per_m2": {"linear": -3.55, "between strains of ±0.5%": -33.34}}}, "tetragonal (P4₂/nmc)": {"mean_static_permittivity": {"r²SCAN+rVV10": 24.6, "r²SCAN": 25.7, "PBEsol": 26.2, "LDA": 24.3, "HSE06": 25.4}, "static_permittivity's_principal_values": {"r²SCAN+rVV10": [20.5, 25.1, 28.0], "r²SCAN": [21.0, 26.5, 29.6], "PBEsol": [21.9, 26.6, 30.0], "LDA": [20.8, 24.4, 27.7], "HSE06": [20.6, 26.2, 29.3]}, "mean_optical_permittivity": {"r²SCAN+rVV10": 4.69, "r²SCAN": 4.67, "PBEsol": 5.1, "LDA": 5.1, "HSE06": 4.38}, "Hill_bulk_and_shear_moduli_GPa": {"r²SCAN+rVV10": [212, 89]}, "gap_eV": {"r²SCAN+rVV10": 4.32, "r²SCAN": 4.33, "PBEsol": 3.82, "LDA": 3.82, "HSE06": 5.54}, "lattice_constants_A": {"r²SCAN+rVV10": [5.138, 5.029, 5.059], "r²SCAN": [5.156, 5.042, 5.07], "PBEsol": [5.129, 5.026, 5.055], "LDA": [5.082, 4.986, 5.015], "HSE06": [5.147, 5.036, 5.063]}, "share_of_Hf_and_Zr_with_eight_bonds_of_those_that_vacancies_allow": {"r²SCAN+rVV10": 0.38, "r²SCAN": 0.38, "PBEsol": 0.38, "LDA": 0.38, "HSE06": 0.38}, "what_explains_them_in_r²SCAN+rVV10": {"volume_per_cation_site_A3": 32.68, "density_g_per_cm3": 7.742, "by_element": {"Al": {"coordination": 4.3, "bond_A": 1.828, "bader_charge_e": 2.58, "mean_born_charge_e": 3.18, "shift_against_O_pm_per_MV_per_cm": 0.55}, "Hf": {"coordination": 6.5, "bond_A": 2.123, "bader_charge_e": 2.73, "mean_born_charge_e": 5.16, "shift_against_O_pm_per_MV_per_cm": 0.91}, "Zr": {"coordination": 6.8, "bond_A": 2.149, "bader_charge_e": 2.69, "mean_born_charge_e": 5.25, "shift_against_O_pm_per_MV_per_cm": 0.93}, "O": {"coordination": 3.1, "bond_A": 2.083, "bader_charge_e": -1.39, "mean_born_charge_e": -2.55}}, "largest_shear_stress_that_the_held_shape_leaves_GPa": 0.8, "anions'_mean_tetragonal_shift_along_a_b_c_A": [0.28, 0.06, 0.04], "vacancies'_and_guest_anions'_sites": [{"what": "anion vacancy", "bonded_sites": ["Al", "Al", "Hf", "Zr"], "nearest_dopant_A": 2.1, "nearest_vacancy_A": 3.2}, {"what": "anion vacancy", "bonded_sites": ["Al", "Hf", "Hf", "Zr"], "nearest_dopant_A": 2.1, "nearest_vacancy_A": 3.2}], "effective_polar_frequency_per_cm": 288, "ions'_part_of_the_permittivity_33": {"linear": 22.2, "between fields of ±1 MV/cm": 22.3}}}, "monoclinic (P2₁/c)": {"mean_static_permittivity": {"r²SCAN+rVV10": 18.3, "r²SCAN": 18.9, "PBEsol": 19.0, "LDA": 18.0, "HSE06": 17.9}, "static_permittivity's_principal_values": {"r²SCAN+rVV10": [15.7, 19.1, 20.1], "r²SCAN": [16.0, 19.6, 21.0], "PBEsol": [16.3, 20.0, 20.7], "LDA": [15.5, 18.8, 19.5], "HSE06": [15.3, 19.0, 19.5]}, "mean_optical_permittivity": {"r²SCAN+rVV10": 4.54, "r²SCAN": 4.51, "PBEsol": 4.92, "LDA": 4.93, "HSE06": 4.22}, "Hill_bulk_and_shear_moduli_GPa": {"r²SCAN+rVV10": [176, 91]}, "gap_eV": {"r²SCAN+rVV10": 4.24, "r²SCAN": 4.29, "PBEsol": 3.76, "LDA": 3.72, "HSE06": 5.47}, "lattice_constants_A": {"r²SCAN+rVV10": [5.236, 5.049, 5.167], "r²SCAN": [5.261, 5.07, 5.173], "PBEsol": [5.24, 5.051, 5.162], "LDA": [5.188, 5.005, 5.125], "HSE06": [5.262, 5.074, 5.162]}, "what_explains_them_in_r²SCAN+rVV10": {"angles_deg": [90.0, 90.0, 98.9], "volume_per_cation_site_A3": 33.74, "density_g_per_cm3": 7.499, "by_element": {"Al": {"coordination": 5.3, "bond_A": 1.914, "bader_charge_e": 2.6, "mean_born_charge_e": 3.39, "shift_against_O_pm_per_MV_per_cm": 0.81}, "Hf": {"coordination": 6.5, "bond_A": 2.111, "bader_charge_e": 2.71, "mean_born_charge_e": 5.08, "shift_against_O_pm_per_MV_per_cm": 0.57}, "Zr": {"coordination": 6.5, "bond_A": 2.129, "bader_charge_e": 2.67, "mean_born_charge_e": 5.13, "shift_against_O_pm_per_MV_per_cm": 0.54}, "O": {"coordination": 3.3, "bond_A": 2.09, "bader_charge_e": -1.38, "mean_born_charge_e": -2.52}}, "largest_shear_stress_that_the_held_shape_leaves_GPa": 3.2, "vacancies'_and_guest_anions'_sites": [{"what": "anion vacancy", "bonded_sites": ["Al", "Hf", "Zr"], "nearest_dopant_A": 2.1, "nearest_vacancy_A": 5.3}, {"what": "anion vacancy", "bonded_sites": ["Al", "Hf", "Hf", "Zr"], "nearest_dopant_A": 2.2, "nearest_vacancy_A": 5.3}], "effective_polar_frequency_per_cm": 343, "ions'_part_of_the_permittivity_33": {"linear": 15.1, "between fields of ±1 MV/cm": 15.1}}}}, "changes": {"from": "Hf0.5Zr0.5O2, stress-free", "the polar phase's mean static permittivity": {"r²SCAN+rVV10": 7.9, "PBEsol": 6.2, "methods_agree_on_the_sign": "yes"}, "the polar phase's e33, in C/m²": {"r²SCAN+rVV10": -1.55, "PBEsol": -1.28, "methods_agree_on_the_sign": "yes"}, "the polar phase's d33 with its plane clamped, in pm/V": {"r²SCAN+rVV10": -5.19, "PBEsol": -4.21, "methods_agree_on_the_sign": "yes"}, "the tetragonal phase's mean static permittivity": {"r²SCAN+rVV10": -35.6, "r²SCAN": -51.6, "PBEsol": -37.2, "LDA": -21.9, "HSE06": -37.5, "methods_agree_on_the_sign": "yes"}, "the monoclinic phase's mean static permittivity": {"r²SCAN+rVV10": -0.2, "r²SCAN": 0.1, "PBEsol": -0.4, "LDA": -0.5, "HSE06": -0.2, "methods_agree_on_the_sign": "too close to tell"}}, "r²SCAN+rVV10_structure_of_the_polar_phase": {"cell_A": [[10.456, 0.0, 0.0], [0.0, 9.993, 0.0], [0.0, 0.0, 10.066]], "fractional_positions": {"Al": "0.9762 0.0208 0.9693; 0.7839 0.4957 0.7348; 0.4934 0.4990 0.4897; 0.5373 0.2465 0.2538", "Hf": "0.9787 0.9963 0.5023; 0.0282 0.7575 0.2671; 0.9936 0.4963 0.5030; 0.0123 0.2641 0.7502; 0.7380 0.7499 0.4945; 0.7328 0.2685 0.5151; 0.5038 0.7276 0.7286; 0.5177 0.7473 0.2500; 0.4774 0.4727 0.0180; 0.5102 0.2683 0.7483; 0.2760 0.9977 0.2513; 0.2305 0.7699 0.0102; 0.2386 0.7712 0.5156; 0.2275 0.2476 0.0018", "Zr": "0.0116 0.7671 0.7648; 0.9778 0.4934 0.0014; 0.0140 0.2518 0.2493; 0.7554 0.9868 0.7493; 0.7488 0.0054 0.2436; 0.7256 0.7256 0.9703; 0.7629 0.4839 0.2582; 0.7355 0.2515 0.0018; 0.4986 0.9874 0.9930; 0.4922 0.0005 0.4996; 0.2674 0.9954 0.7627; 0.2606 0.5036 0.7566; 0.2568 0.5007 0.2440; 0.2369 0.2502 0.5016", "O": "0.8613 0.8654 0.8940; 0.8858 0.8539 0.6229; 0.8634 0.8526 0.3530; 0.9135 0.6035 0.8330; 0.8234 0.5904 0.5758; 0.9355 0.5896 0.3302; 0.8175 0.5940 0.0879; 0.8486 0.3661 0.8709; 0.8946 0.3665 0.6265; 0.8674 0.3529 0.3799; 0.8839 0.3512 0.1241; 0.9251 0.0983 0.8182; 0.8186 0.0961 0.5791; 0.9262 0.0906 0.3258; 0.8344 0.0695 0.0706; 0.6026 0.8657 0.8605; 0.6385 0.8819 0.6145; 0.6096 0.8930 0.3645; 0.6553 0.8655 0.1161; 0.6737 0.6259 0.8048; 0.5716 0.6428 0.5571; 0.6794 0.6512 0.3241; 0.5661 0.6364 0.0803; 0.5922 0.3606 0.9060; 0.6573 0.3861 0.6630; 0.5987 0.3876 0.3970; 0.6346 0.3717 0.1460; 0.6673 0.1324 0.8487; 0.5784 0.1529 0.5948; 0.6759 0.1606 0.3422; 0.5860 0.1271 0.1142; 0.3562 0.8544 0.8792; 0.3903 0.8708 0.6275; 0.3667 0.8614 0.3765; 0.3968 0.8579 0.1272; 0.4289 0.5837 0.8434; 0.3350 0.6247 0.6112; 0.4217 0.5747 0.3410; 0.3129 0.5952 0.0800; 0.3511 0.3547 0.8764; 0.3997 0.3739 0.5896; 0.3889 0.3501 0.1653; 0.4299 0.0986 0.8336; 0.3248 0.1006 0.5884; 0.4257 0.1302 0.3434; 0.3240 0.0894 0.0737; 0.1027 0.9069 0.8989; 0.1347 0.8976 0.6412; 0.1168 0.8989 0.3928; 0.1420 0.8870 0.1496; 0.1703 0.6618 0.8432; 0.0777 0.6558 0.5904; 0.1813 0.6609 0.3447; 0.0629 0.6602 0.0894; 0.1036 0.3976 0.8739; 0.1453 0.3909 0.6254; 0.1277 0.3944 0.3748; 0.1332 0.3880 0.1215; 0.1764 0.1627 0.8231; 0.0708 0.1599 0.5710; 0.1800 0.1581 0.3219; 0.0649 0.1474 0.0644"}}, "notes_on_the_results": {"doubts": ["In r²SCAN+rVV10 the polar cell lies 25% of the way from the pure phase to the tetragonal phase, so its piezoelectric constants can be far from an undistorted one's.", "Of two searches for the stress-free polar phase, before any neutral vacancy was added, the less distorted cell was kept, which lay 25% of the way to another phase or variant. The other, at 27%, was 28 meV per formula unit lower in r²SCAN+rVV10.", "The polar phase's softest strain has a modulus of 29 GPa in r²SCAN+rVV10 and 10 GPa in PBEsol, so the constants d that involve it are uncertain.", "The polar phase's ions don't respond linearly to fields of ±1 MV/cm in r²SCAN+rVV10, so its linear values may hold only for much smaller ones.", "The polar phase's ions don't respond linearly to strains of ±0.5% in r²SCAN+rVV10, so its linear values may hold only for much smaller ones.", "In every method the tetragonal cell has distorted with the cell's own period, and only 38% of the Hf and Zr that could have eight bonds keep them. That can halve its permittivity."]}, "run_times": ["one phase's search with PET-MAD, and its r²SCAN+rVV10 relaxations in our DFT code, 3 runs (94 atoms): 1,389 to 1,976 s each on 4 vCPUs (AMD EPYC).", "one phase's search with PET-MAD, and its r²SCAN+rVV10 relaxations in our DFT code, 3 runs (94 atoms): 2,307 to 4,820 s each on 8 vCPUs (AMD EPYC).", "r²SCAN+rVV10 relaxations and responses to fields and strains, for 3 phases, in our DFT code (94 atoms): 3,172 s on 16 vCPUs (AMD EPYC).", "the phases relaxed again in r²SCAN, in our DFT code, with steps from PET-MAD (94 atoms): 387 s on 8 vCPUs (AMD EPYC).", "r²SCAN relaxations and responses to fields and strains, for 2 phases, in our DFT code (94 atoms): 982 s on 16 vCPUs (AMD EPYC).", "the phases relaxed again in PBEsol, in our DFT code, with steps from PET-MAD (94 atoms): 138 s on 8 vCPUs (AMD EPYC).", "PBEsol relaxations and responses to fields and strains, for 3 phases, in our DFT code (94 atoms): 1,382 s on 16 vCPUs (AMD EPYC).", "the phases relaxed again in LDA, in our DFT code, with steps from PET-MAD (94 atoms): 283 s on 8 vCPUs (AMD EPYC).", "LDA relaxations and responses to fields and strains, for 2 phases, in our DFT code (94 atoms): 618 s on 16 vCPUs (AMD EPYC).", "HSE06 relaxations and responses to fields and strains, for 3 phases, in our DFT code (94 atoms): 461 s on one H200."]}